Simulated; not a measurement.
{"material": "amorphous Sb₃₃As₁₉Te₄₈", "family": "selector and phase-change alloys", "design": {"base": "Te", "second": "Sb", "second_percent": 33, "third": "As", "third_percent": 19, "fourth": null, "fourth_percent": 0}, "nominal_atomic_percent": {"As": 19.0, "Sb": 33.0, "Te": 48.0}, "method": "A learned potential (a NEP) cooled 6 melts of about 100 atoms (starting temperature 1200 K) at 0.7 to 2.1 K/ps, under 0.3 GPa, and another, PET-MAD, annealed them. r²SCAN+rVV10 then relaxed each glass's atoms and volume at 0 K. The melts were cooled under a load, which was chosen to bring six trial glasses near their measured densities. So fast a quench leaves more disorder than a real glass has, and the composition may really crystallise or unmix. The cells were relaxed in r²SCAN+rVV10 at one k-point, without spin, first by VASP and then more tightly by our DFT code, which moved a cell's atoms by up to 0.93 Å. The density, the neighbours, the spectrum and HSE06's levels are our DFT code's, of the cells as it left them. The moduli, the formation energy and any dielectric constant are VASP's, of the cells as VASP had left them. A cell counts as relaxed if no force is over 0.15 eV/Å. A learned potential proposes how the ions follow a strain or a field, and directions in which it slides are pinned. That can leave one cell's modulus a fifth too high. The moduli are Voigt's averages, an upper bound. Neighbours are counted within 0.4 Å of the sum of their covalent radii but not across four-membered rings, and their means are over the atoms. The mean bond length averages each kind of bond's median. The formation energy is from the elements' crystals and molecules, whose runs had their own cutoff and k-meshes, with no correction. The electrons' responses are plain r²SCAN's. The spectrum is our DFT code's, of independent electrons on a 2×2×2 mesh, with the empty bands raised by HSE06's shift. Tauc's line is fitted where α is 100,000 to 400,000 per cm. The index is at 1550 nm, from that spectrum alone. The index leaves out the defects' absorption, below the Tauc gap or under 0.25 eV in r²SCAN. From that cut up to the foot of the range of Tauc's fit, or to 0.2 eV above the cut if that is higher, ε₂ is capped by a curve of Tauc's form, (1 − cut/E)², which is scaled to meet the spectrum there, so that ε₂ falls to zero with no step. That shape is a choice. The index's standard error holds the cut and the cap still. A nearly gapless cell's index can be a fifth from the others'. The gap between a cell's HSE06 levels is left out where its gap at Γ in r²SCAN+rVV10 is under 0.25 eV, as such a cell may have a lower state with spin. In plain r²SCAN the mean gap of the cells whose HSE06 gaps are given is 0.48 eV at Γ, but 0.26 eV on the spectrum's mesh, so a gap at Γ can overstate a cell's band gap.", "check_against_measurements": {"summary": "Against measurements on chalcogenide films and glasses, this method's mean error, and its root-mean-square error in a change, were: density 3% low and 4% (32 cases, and 1 with no value); Young's modulus 14% low and 20% (32 cases); index 7% high and 11% (18 cases); dielectric constant κ 4% high and 24% (8 cases, and 2 with no value); Tauc gap 22% low and 29% (27 cases). Over amorphous materials of all sorts, they were 1% high and 2% for 50 bond lengths, and 1% high and 13% for 53 coordination numbers. Between like materials the Tauc gap did no better than predicting no change. There were too few cases to judge dielectric constant κ. No formation energy or thermal conductivity was compared. The check didn't have the cap on the spectrum, or our DFT code's relaxation, spectra and levels, so the errors with those are untested.", "properties": {"density": {"bar": "met", "least_change_taken_as_resolved": "10%"}, "Young's modulus": {"bar": "missed, with an error in a change of 20%, against a bar of 13% and 44% for predicting no change", "least_change_taken_as_resolved": "22%"}, "refractive index": {"bar": "missed, with an error in a change of 11%, against a bar of 3.5% and 22% for predicting no change", "least_change_taken_as_resolved": "13%"}, "mean bond length": {"bar": "missed, with an error in a change of 2.7% among films, against a bar of 2% and 22% for predicting no change", "least_change_taken_as_resolved": "4%"}, "mean coordination number": {"bar": "missed, with an error in a change of 13% (15% among films), against a bar of 10% and 69% for predicting no change", "least_change_taken_as_resolved": "17%"}}, "failed": {"Tauc gap, between like materials": "an error in a change of 29%, against a bar of 9% and 24% for predicting no change"}}, "density_g_per_cm3": {"mean": 5.731, "standard_error": 0.026, "cells": 6}, "youngs_modulus_gpa": null, "refractive_index": {"mean": 4.872, "standard_error": 0.104, "cells": 6}, "tauc_gap_ev": {"mean": 0.668, "standard_error": 0.033, "cells": 6}, "mean_coordination": {"mean": 2.687, "standard_error": 0.018, "cells": 6}, "mean_bond_length_angstrom": {"mean": 2.8, "standard_error": 0.004, "cells": 6}, "formation_energy_ev_per_atom": {"mean": 0.043, "standard_error": 0.001, "cells": 6}, "reuss_lower_bound_on_youngs_modulus_gpa": null, "neighbours": {"As": {"As": {"number": 1.14, "median_distance_angstrom": 2.487}, "Sb": {"number": 0.982, "median_distance_angstrom": 2.705}, "Te": {"number": 0.904, "median_distance_angstrom": 2.639}}, "Sb": {"As": {"number": 0.566, "median_distance_angstrom": 2.705}, "Sb": {"number": 0.253, "median_distance_angstrom": 2.943}, "Te": {"number": 2.439, "median_distance_angstrom": 2.891}}, "Te": {"As": {"number": 0.358, "median_distance_angstrom": 2.639}, "Sb": {"number": 1.677, "median_distance_angstrom": 2.891}, "Te": {"number": 0.125, "median_distance_angstrom": 2.821}}}, "spectrum": {"note": "Near and below the gap it includes the defect states that so fast a quench leaves. There one cell's transition can dominate, and so coarse a mesh can exaggerate it. Points that those lowest transitions dominate are left out.", "photon_energy_ev": [0.2, 1.2, 1.7, 2.2, 2.7, 3.2, 3.7], "epsilon_2": [0.0, 9.823, 17.935, 22.016, 21.886, 18.736, 15.07]}, "each_cells_hse06_gap_between_levels_at_gamma_ev": [0.702, 0.484, 0.545, 0.856, null, 0.851], "hse06_shift_of_the_spectrum_ev": 0.258, "each_cells_refractive_index": [5.051, 5.269, 4.8, 4.778, 4.554, 4.754], "notes_on_the_results": {"why_null": "Values of youngs_modulus_gpa and reuss_lower_bound_on_youngs_modulus_gpa that aren't known to be sound are left out.", "remarks": ["2 of the 6 melts showed Bragg peaks at first, and ended amorphous only when cooled again, faster.", "Cell 1 gave no response to a field. As VASP had left it, its gap in r²SCAN is under 0.25 eV, which is too narrow for a finite field.", "Cell 2 gave no response to a field. As VASP had left it, its ε∞ was very uneven or far too large, as a level in the gap can make it, and is left out.", "Cell 3 gave no response to a field. The electrons didn't reach self-consistency.", "Cell 4 gave no response to a field. The electrons didn't reach self-consistency.", "HSE06's highest filled and lowest empty levels at Γ may be a defect's.", "HSE06's shift is how much further apart it puts the six levels on each side of the gap, on average, than r²SCAN does.", "Tauc's line is fitted to the cells' mean r²SCAN spectrum of independent electrons, raised by HSE06's shift, where α is 100,000 to 400,000 cm⁻¹.", "The cells that have a spectrum have a mean density of 5.731 g/cm³.", "These cells' mean spectrum absorbs at the index's wavelength (α is about 40,000 cm⁻¹, before any cap), so that figure is the real part.", "The index depends on the place and the shape of its cut. With a linear ramp from 0.2 eV below the cut to 0.2 eV above it, in place of the cap, it would be 4.857."]}, "run_times": ["melt and quench on a learned NEP in LAMMPS, and an anneal on PET-MAD-S 1.6, 6 runs (100 atoms): 931 to 1,279 s each on 4 vCPUs (AMD EPYC).", "r²SCAN+rVV10 relaxation in our DFT code, 6 runs (100 atoms): 86 to 245 s each on 8 vCPUs (AMD EPYC).", "r²SCAN optical spectrum and HSE06 levels in our DFT code, 6 runs (100 atoms): 139 to 229 s each on 16 vCPUs (AMD EPYC, Intel Xeon)."]}